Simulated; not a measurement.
{"formula": "Ba4Pd2Pt", "space_group": "I-42d", "property": "optical response and colour of a metal", "method": {"name": "r²SCAN", "program": "dft", "known_error": "In our tests on 21 metals, its reflectance near 633 nm missed the measured one by 4 percentage points in the median, but by 19 to 28 in copper, TiN and AuAl₂, and in an earlier test by 38 in VN."}, "notes": ["The spectrum is that of independent particles, without local fields or spin–orbit coupling. The free electrons' damping isn't calculated, but taken as 0.1 eV. The transitions between bands are smeared by 0.1 eV, and their lifetimes, which would smooth peaks and dips, are left out.", "A reflectance is a flat surface's at normal incidence, and the colour is that of its mirror reflection in daylight. They and ε are means over polarisations. The film is free-standing and has that mean ε, and the sunlight is AM1.5G. The sphere is far smaller than the wavelength, and a value for a range is a mean over photon energy. The dip is the lowest clear local minimum from 390 to 750 nm, and its place is only rough.", "The lowest plasmon is taken as the first energy at which ε₁ rises through zero with an ε₂ under 2, or under 5 if that zero is sharp. The strongest peak of energy loss can lie far higher."], "structure": {"cell": {"a": 9.763, "c": 9.756}, "sites": [["Ba", "16e", 0.0608, 0.1889, 0.3105], ["Pd", "8d", 0.3769, 0.25, 0.125], ["Pt", "4a", 0, 0, 0]], "relaxed_in": "r²SCAN", "starting_structure": "a calculated one from the Alexandria database"}, "values": {"unscreened_plasma_energy_of_free_electrons_eV": 1.9, "polarisation_of_plasmon_and_onset": "none, as they are those of the mean ε", "lowest_plasmon_eV": 7.08, "interband_onset_eV": null, "reflectance_percent": {"450 nm": 42, "550 nm": 31, "633 nm": 42, "650 nm": 45}, "permittivity_at_633_nm": {"ε1": -0.19, "ε2": 10}, "dip_in_reflectance": {"wavelength_nm": 550, "reflectance_percent": 31}, "interband_ε2": {"0.5 eV": 32, "0.75 eV": 17, "1 eV": 17, "1.25 eV": 16, "1.5 eV": 12, "2 eV": 9.1, "3 eV": 10, "5 eV": 3.9}, "plasmonic_quality_−ε1/ε2_at_633_nm": 0.02, "colour_CIELAB": {"L*": 65, "a*": 9, "b*": -9, "C*": 12}, "sunlight_absorbed_by_an_opaque_piece_percent": 56, "daylight_through_a_10_nm_film_percent": 45, "width_of_hyperbolic_range_eV": 0.0, "absorption_of_a_small_sphere_in_water_um2_per_um3": {"400 to 700 nm": 18, "700 to 1350 nm": 8.3}, "mean_interband_ε2_from_800_to_2500_nm": 17}, "ground_state": {"method": "r²SCAN", "program": "dft", "energy_above_hull_meV_per_atom": 36, "magnetic_order": "none"}, "notes_on_the_results": {"notes": ["The free electrons' plasma energy is 1.90 eV (1.9 across c and 2.0 along c). The mean ε₁ first rises through zero at 0.82 eV, but with an ε₂ of 16 that is too damped to count as a plasmon. The lowest zero that is sharp, or has little loss, is the plasmon at 7.08 eV. By axis, the lowest plasmons are: 7.07 eV (a zero at 0.80 eV is too damped) across c and 7.08 eV (a zero at 0.88 eV is too damped) along c.", "Up to 8 eV, the mean ε₂ of the transitions between bands has a local peak of 12 at 2.7 eV. It is already over 1 at 0.3 eV, the lowest energy that is looked at, so no onset is given. A clear window, in which it stays under 1 just above the plasmon, is looked for only where the plasmon lies under 5 eV.", "At 633 nm, by axis, ε is −0.48 + 11i across c and 0.40 + 8.2i along c. Depending on the polarisation, it reflects 45% across c and 38% along c, a contrast of 7 points.", "Between 0.5 and 5 eV, a small sphere of it in water absorbs with its most prominent peak at 2.02 eV, where its cross-section for each volume is 20 μm² per μm³ and ε is 1.4 + 7.1i for the polarisation that absorbs most. By 5 eV that cross-section has risen further, to 124. The sphere's plasmon needs ε₁ near −3.5 and a small ε₂.", "From 2.87 eV to 3.23 eV, ε₁ is negative for one polarisation and positive for another, and that is the widest of several such stretches. But to count as hyperbolic it has to be larger in size than ε₂ in both, and no such range is 0.05 eV wide. Within that stretch it comes nearest at 3.08 eV, where ε is 1.6 + 9.8i across c and −1.6 + 9.2i along c."]}, "run_times": {"this_property": ["r²SCAN single point with independent-particle optics (14 atoms, 5×5×5 k-mesh, 289 bands, k·p interpolation between the k-points): 3.0 min on 4 vCPUs (AMD EPYC)."]}}